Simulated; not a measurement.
{"material": "amorphous SiO₂/largely crystalline HfO₂ with an oxide layer of 50% Sc and 50% Te", "family": "dipole layers between amorphous silica and largely crystalline hafnia", "design": {"dopant": "Sc", "codopant": "Te", "share": 50}, "added_cations_1e14_per_cm2": {"Sc": 3.63, "Te": 3.63}, "method": "Learned potentials made this structure. NEP89 quenched the two films, and PET-MAD relaxed them, and then, with every mass set to 25 u, melted the middle of the stack at 5000 K, held it at 3200 K for 4.5 ps, cooled it to 1400 K in 9 ps and then to 100 K, and relaxed it. r²SCAN at 500 eV (PAW, Γ point, dipole correction) then relaxed it for up to 12 steps, towards 0.12 eV/Å. Atoms tagged 0 stayed where the potentials put them, and those tagged 2 moved as one body. The undoped stacks' and crystalline oxides' values were calculated beforehand in the DFT code, with the same PAW files. A threshold shift is the vacuum step of a blank, which is the same stack with a layer of HfO₂, less this stack's.", "check_against_measurements": "This method missed its check: for six elements, differences between mean shifts were 0.32 V off, where 0.25 was allowed and predicting no change gives 0.44. That supports a large change's direction, and not its size. The other quantities are unchecked. Measured with Sc alone, in other stacks: −0.05 V for a whole film of its oxide, with fixed charge taken out (Adachi et al., ECS Transactions 11(4), 157, 2007). No measured shift was compared for Te.", "limits": "There is no silicon channel, gate metal or fixed charge, and the layer was put at the interface by hand. The potentials have no explicit long-range electrostatics. PET-MAD's energies favour large dipoles more than r²SCAN's do, so it probably exaggerates differences between layers. The slab's free faces can set its gap. The melt's height is fixed by an assumed volume for each oxide, which the added thickness mostly repeats.", "note": "This is one small glass. Its step scatters from glass to glass by 0.6 to 1.2 V, depending on the layer, so only the mean of many is a prediction. A state's shares are as the DFT code divides it among the atoms, and another division would give other shares.", "zero_of_the_shifts": "The blank only adds HfO₂ to HfO₂, which should shift nothing, yet its vacuum step lies 0.26 ± 0.05 V from that of the stack with no layer, for an unknown cause. So the zero of these shifts is unsure by about that much, and those from the blank were mostly more negative than the measured ones.", "threshold_shift_of_all_cells_V": {"mean": -0.511, "standard_error": 0.065, "cells": 126, "mean_from_the_stack_with_no_layer": -0.248}, "r2SCAN": {"vacuum_step_hafnia_less_silica_eV": -1.734, "slab_gap_eV": 3.5, "highest_filled_state_shares": {"O": 0.92, "Si": 0.0, "Hf": 0.01, "Sc": 0.01, "Te": 0.06}, "lowest_empty_state_shares": {"O": 0.43, "Si": 0.0, "Hf": 0.35, "Sc": 0.02, "Te": 0.19}, "threshold_shift_V": 0.438, "largest_force_left_eV_per_angstrom": 0.102, "dopants": {"Sc": {"effective_coordination_number": 4.44, "oxygen_bond_angstrom": 2.055, "share_of_its_oxygens_on_Si": 0.14, "share_of_its_oxygens_on_Hf": 0.5}, "Te": {"effective_coordination_number": 3.4, "oxygen_bond_angstrom": 1.949, "share_of_its_oxygens_on_Si": 0.14, "share_of_its_oxygens_on_Hf": 0.64}}, "Si_O_Si_bridges": 46, "oxygens_on_one_Si": 4, "O_O_bonds": 0}, "structure_from_the_learned_potentials": {"cell_angstrom": [10.5, 10.5, 29.0], "elements": "O O Si O O O O Si O O O Si O O O Si O Si Si O O O O O O O Si O Si Si O O O Si O O Si O Si O Si O O O O Si O O Si O Si O O O O Si O O Si O O Si Si O O Si Si O Si Si O O O O Hf O O O O O O O O O Hf Hf O Hf Hf O O Hf O Hf O O O Hf O Hf Hf O O O O O O Hf Hf O O O Hf Hf O O Hf O Hf O O Hf O O O Hf O O O O Hf Hf O Hf O O O Hf O O O O Hf Hf O Sc Sc Te O O O Te O O O O O Te O Te Sc Sc O O O O", "tags": "1000100110000110010010110010011010101111100110011111001110000100111100112212111222122212111221121121212122212211121212112222122111122211211121211111111111111111111111", "positions_angstrom": [[6.432, 9.068, 9.696], [10.329, 9.98, 5.267], [3.38, 1.358, 5.97], [6.757, 5.049, 8.164], [0.671, 9.338, 9.809], [6.169, 8.656, 5.467], [4.841, 9.188, 7.649], [3.742, 9.574, 11.729], [3.019, 5.642, 12.479], [3.032, 5.545, 5.042], [8.821, 7.913, 5.343], [7.364, 7.682, 6.01], [7.902, 3.769, 6.195], [8.468, 7.473, 10.007], [3.405, 2.002, 10.232], [0.332, 0.782, 6.086], [10.494, 8.426, 7.375], [4.306, 2.057, 8.905], [10.331, 9.633, 8.465], [9.469, 2.91, 8.191], [9.308, 4.032, 10.602], [4.723, 3.605, 8.791], [4.71, 5.521, 10.326], [5.481, 0.928, 9.063], [10.488, 4.592, 6.487], [1.016, 7.548, 5.076], [10.284, 3.424, 9.506], [3.54, 8.05, 5.704], [9.413, 3.357, 6.631], [5.902, 7.55, 12.973], [2.485, 0.137, 16.035], [0.295, 0.471, 7.689], [0.54, 2.235, 10.306], [10.304, 8.426, 5.745], [4.704, 8.501, 12.456], [1.853, 0.997, 5.65], [0.65, 9.354, 11.433], [5.616, 5.951, 12.684], [3.615, 2.082, 11.835], [9.842, 5.28, 14.573], [0.619, 1.895, 11.907], [9.912, 2.078, 5.763], [6.963, 6.157, 5.707], [6.824, 4.219, 10.612], [0.841, 4.559, 8.96], [3.625, 4.202, 5.808], [1.872, 6.428, 7.208], [2.179, 9.132, 11.979], [7.776, 8.53, 9.012], [3.934, 9.541, 10.118], [5.797, 4.639, 9.446], [0.221, 0.301, 12.016], [3.558, 1.579, 7.577], [3.666, 2.724, 5.119], [4.517, 3.443, 12.204], [5.15, 9.829, 9.099], [4.158, 0.582, 12.269], [4.324, 0.111, 5.503], [2.386, 6.914, 5.724], [5.187, 4.408, 6.176], [7.48, 7.823, 7.61], [8.642, 7.444, 11.618], [4.714, 9.126, 6.048], [2.556, 3.998, 7.032], [10.051, 8.236, 11.965], [8.108, 4.405, 11.613], [4.412, 5.131, 11.907], [2.138, 2.161, 12.449], [6.7, 4.818, 6.553], [1.29, 4.928, 7.443], [8.6, 5.907, 12.059], [8.765, 9.796, 8.831], [6.382, 5.758, 23.894], [1.132, 8.512, 22.133], [2.818, 3.35, 18.728], [1.124, 5.784, 21.942], [1.161, 9.837, 18.421], [6.06, 7.665, 14.583], [9.996, 4.65, 20.238], [4.636, 8.514, 22.121], [4.635, 0.539, 21.936], [6.383, 0.508, 23.889], [1.242, 4.741, 18.203], [2.88, 5.76, 23.887], [9.885, 9.632, 22.431], [8.131, 1.795, 23.526], [2.799, 4.666, 20.291], [8.131, 7.044, 23.523], [1.069, 0.774, 19.863], [2.862, 7.198, 20.193], [4.369, 10.012, 18.246], [4.632, 1.797, 23.52], [4.631, 3.263, 22.131], [4.58, 0.814, 19.813], [6.899, 7.322, 17.104], [9.882, 8.197, 23.958], [9.992, 9.557, 16.3], [8.245, 0.58, 19.786], [6.38, 8.199, 23.945], [4.68, 6.173, 19.804], [4.632, 7.049, 23.515], [6.55, 7.184, 19.769], [6.38, 2.949, 23.955], [6.317, 9.972, 20.124], [1.128, 3.26, 22.13], [9.879, 5.755, 23.894], [8.138, 8.509, 22.133], [10.066, 8.521, 18.149], [9.878, 4.379, 22.423], [9.879, 2.947, 23.951], [6.292, 4.636, 20.231], [1.377, 7.32, 18.089], [8.175, 6.018, 19.889], [2.879, 4.38, 22.423], [9.893, 9.883, 20.279], [2.886, 8.198, 23.944], [2.84, 8.625, 18.74], [9.886, 0.506, 23.902], [9.909, 3.297, 18.532], [10.304, 1.378, 15.405], [2.88, 2.948, 23.95], [2.885, 9.631, 22.419], [8.138, 0.533, 21.945], [4.633, 5.784, 21.938], [8.236, 9.533, 18.345], [1.13, 1.795, 23.522], [2.887, 0.507, 23.887], [10.235, 2.756, 12.879], [2.889, 1.957, 20.191], [8.486, 1.742, 18.051], [0.455, 5.612, 16.297], [6.382, 4.38, 22.425], [8.129, 3.256, 22.131], [1.129, 7.046, 23.522], [9.839, 1.894, 20.122], [6.378, 2.009, 19.807], [8.13, 5.783, 21.941], [1.147, 6.039, 19.804], [1.169, 2.188, 18.346], [2.906, 9.925, 20.328], [1.128, 0.537, 21.941], [6.71, 4.991, 15.561], [6.389, 9.632, 22.42], [6.199, 8.858, 18.196], [9.937, 3.841, 16.616], [4.49, 0.818, 16.372], [8.276, 0.641, 16.404], [7.546, 6.676, 15.485], [7.746, 3.644, 12.981], [9.814, 7.178, 19.764], [4.916, 2.149, 15.118], [6.3, 3.519, 18.519], [8.096, 4.513, 18.543], [1.342, 6.968, 14.847], [7.785, 2.173, 15.255], [6.363, 10.328, 16.68], [9.553, 6.861, 17.04], [0.856, 10.346, 15.14], [4.511, 7.541, 18.29], [1.22, 5.581, 13.521], [6.344, 3.284, 14.459], [9.482, 3.214, 14.631], [1.756, 4.43, 14.925], [7.324, 8.08, 12.337], [4.321, 2.078, 18.069], [4.557, 4.652, 18.428]]}, "structure_after_r2SCAN": {"cell_angstrom": [10.5, 10.5, 29.0], "elements": "O O Si O O O O Si O O O Si O O O Si O Si Si O O O O O O O Si O Si Si O O O Si O O Si O Si O Si O O O O Si O O Si O Si O O O O Si O O Si O O Si Si O O Si Si O Si Si O O O O Hf O O O O O O O O O Hf Hf O Hf Hf O O Hf O Hf O O O Hf O Hf Hf O O O O O O Hf Hf O O O Hf Hf O O Hf O Hf O O Hf O O O Hf O O O O Hf Hf O Hf O O O Hf O O O O Hf Hf O Sc Sc Te O O O Te O O O O O Te O Te Sc Sc O O O O", "tags": "1000100110000110010010110010011010101111100110011111001110000100111100112212111222122212111221121121212122212211121212112222122111122211211121211111111111111111111111", "positions_angstrom": [[6.423, 9.062, 9.696], [10.329, 9.98, 5.267], [3.38, 1.358, 5.97], [6.757, 5.049, 8.164], [0.66, 9.339, 9.813], [6.169, 8.656, 5.467], [4.841, 9.188, 7.649], [3.709, 9.593, 11.727], [2.966, 5.687, 12.37], [3.032, 5.545, 5.042], [8.821, 7.913, 5.343], [7.364, 7.682, 6.01], [7.902, 3.769, 6.195], [8.456, 7.481, 10.008], [3.364, 2.0, 10.203], [0.332, 0.782, 6.086], [10.494, 8.426, 7.375], [4.302, 2.056, 8.902], [10.331, 9.633, 8.465], [9.469, 2.91, 8.191], [9.287, 4.092, 10.562], [4.723, 3.605, 8.791], [4.698, 5.565, 10.265], [5.464, 0.919, 9.085], [10.488, 4.592, 6.487], [1.016, 7.548, 5.076], [10.273, 3.456, 9.494], [3.54, 8.05, 5.704], [9.413, 3.357, 6.631], [5.85, 7.554, 12.965], [2.465, 0.067, 15.898], [0.295, 0.471, 7.689], [0.537, 2.265, 10.274], [10.304, 8.426, 5.745], [4.64, 8.525, 12.507], [1.853, 0.997, 5.65], [0.605, 9.392, 11.431], [5.563, 5.968, 12.632], [3.589, 2.09, 11.802], [9.824, 5.286, 14.504], [0.602, 1.924, 11.868], [9.912, 2.078, 5.763], [6.963, 6.157, 5.707], [6.797, 4.241, 10.616], [0.842, 4.581, 8.96], [3.625, 4.202, 5.808], [1.872, 6.428, 7.208], [2.134, 9.202, 11.99], [7.769, 8.538, 9.008], [3.919, 9.51, 10.121], [5.788, 4.652, 9.433], [0.141, 0.345, 11.981], [3.558, 1.579, 7.577], [3.666, 2.724, 5.119], [4.458, 3.476, 12.136], [5.136, 9.819, 9.106], [4.163, 0.601, 12.232], [4.324, 0.111, 5.503], [2.386, 6.914, 5.724], [5.187, 4.408, 6.176], [7.48, 7.823, 7.61], [8.599, 7.474, 11.62], [4.714, 9.126, 6.048], [2.556, 3.998, 7.032], [9.997, 8.289, 11.979], [8.097, 4.435, 11.592], [4.366, 5.16, 11.836], [2.119, 2.115, 12.433], [6.7, 4.818, 6.553], [1.29, 4.928, 7.443], [8.561, 5.937, 12.066], [8.762, 9.799, 8.824], [6.386, 5.726, 23.734], [1.136, 8.48, 21.973], [2.828, 3.3, 18.584], [1.127, 5.752, 21.782], [1.158, 9.785, 18.28], [6.03, 7.594, 14.576], [9.997, 4.612, 20.084], [4.64, 8.482, 21.961], [4.638, 0.507, 21.776], [6.386, 0.476, 23.729], [1.276, 4.703, 18.066], [2.883, 5.727, 23.727], [9.888, 9.6, 22.27], [8.134, 1.763, 23.366], [2.814, 4.628, 20.141], [8.135, 7.012, 23.363], [1.077, 0.73, 19.709], [2.854, 7.161, 20.029], [4.364, 9.96, 18.078], [4.636, 1.765, 23.36], [4.634, 3.23, 21.971], [4.58, 0.765, 19.647], [6.942, 7.263, 17.03], [9.886, 8.165, 23.798], [9.984, 9.502, 16.162], [8.249, 0.544, 19.633], [6.384, 8.167, 23.785], [4.684, 6.127, 19.648], [4.635, 7.017, 23.355], [6.548, 7.139, 19.664], [6.383, 2.917, 23.794], [6.312, 9.94, 19.97], [1.132, 3.228, 21.97], [9.883, 5.723, 23.734], [8.142, 8.477, 21.973], [10.056, 8.493, 18.016], [9.881, 4.347, 22.263], [9.882, 2.915, 23.791], [6.296, 4.594, 20.068], [1.371, 7.269, 17.912], [8.176, 5.981, 19.718], [2.882, 4.348, 22.263], [9.896, 9.84, 20.122], [2.889, 8.166, 23.784], [2.844, 8.575, 18.572], [9.889, 0.474, 23.742], [9.915, 3.242, 18.397], [10.313, 1.325, 15.261], [2.883, 2.916, 23.79], [2.889, 9.599, 22.259], [8.141, 0.501, 21.785], [4.637, 5.752, 21.778], [8.236, 9.495, 18.206], [1.134, 1.763, 23.362], [2.89, 0.475, 23.727], [10.243, 2.858, 12.79], [2.902, 1.924, 20.054], [8.513, 1.692, 17.911], [0.489, 5.608, 16.198], [6.386, 4.348, 22.265], [8.132, 3.223, 21.97], [1.132, 7.014, 23.362], [9.848, 1.848, 19.995], [6.382, 1.978, 19.632], [8.133, 5.751, 21.781], [1.149, 6.003, 19.652], [1.176, 2.142, 18.211], [2.917, 9.881, 20.163], [1.131, 0.505, 21.781], [6.776, 4.958, 15.529], [6.392, 9.6, 22.26], [6.203, 8.824, 18.045], [9.988, 3.808, 16.504], [4.47, 0.749, 16.218], [8.272, 0.594, 16.251], [7.573, 6.642, 15.396], [7.74, 3.654, 12.949], [9.818, 7.136, 19.622], [4.916, 2.129, 15.026], [6.312, 3.474, 18.341], [8.09, 4.443, 18.397], [1.342, 6.965, 14.742], [7.785, 2.162, 15.184], [6.367, 10.286, 16.544], [9.528, 6.803, 16.935], [0.839, 10.287, 15.002], [4.525, 7.49, 18.152], [1.176, 5.6, 13.407], [6.344, 3.278, 14.408], [9.47, 3.221, 14.555], [1.75, 4.434, 14.765], [7.268, 8.101, 12.326], [4.309, 2.016, 17.918], [4.571, 4.602, 18.271]]}, "run_times": ["melt and quench of 2 cells with the learned potential PET-MAD, 64 runs (166 atoms): 2,055 to 4,814 s each on 4 vCPUs (AMD EPYC, Intel Xeon).", "r²SCAN relaxation, 128 runs (166 atoms): 116 to 928 s each on 16 vCPUs (AMD EPYC, Intel Xeon).", "HSE06 single point, 4 runs (166 atoms): 445 to 542 s each on 16 vCPUs (AMD EPYC)."]}